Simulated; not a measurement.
{"film": "amorphous InGaZnO₄ (cooled at 270 K/ps)", "defect": "an oxygen vacancy", "series": "Oxygen vacancies in amorphous InGaZnO₄ (cooled at 270 K/ps), from site to site", "method": "Plane-wave PAW DFT in our DFT code, at the one k-point (¼, ¼, ¼) and at the film's own fixed lattice. r²SCAN found the structures, with the middle of a smooth cutoff at 330 eV in the searches and then at 540 eV. HSE06, DD-PBE0 and HISS are single points at those structures, at 510 eV. DD-PBE0 has 1/ε∞ = 0.279 of exact exchange, by the film's calculated ε∞, and HISS is a double range-separated hybrid. An even number of electrons was relaxed without spin, and then tested for a lower magnetic state in r²SCAN, but in the hybrids only at saddles with a narrow gap. \"HSE06, relaxed\" is no single point, but has each structure converged again in HSE06. At each charge DFT relaxed starting structures about the site, and for a full shell that stayed there a learned potential proposed more. The lowest form at the site was taken, which needn't be the lowest in the cell. Where hops were searched, it then settled, step by step, into any lower minimum that it reaches with its electrons kept, either over less than 0.2 eV or, if that minimum is no hop away, by a way no higher than its lowest hop. Values are for the settled form unless they say otherwise. A vacancy lies at that O site of the perfect film which is left over when all O are matched to those by the least movement, so it can move while trapped electrons stay on some of the same metals. An ionised one often settles at another site, and its main level then includes that move. Annealing, which wasn't done, would let an ionised one find lower sites and the glass close up further about it, and so raise its levels. A formation energy has the Fermi level at the conduction edge, counts O from ½O₂ and H from ½H₂ at rest, and has Kumagai and Oba's correction for a charge's images. A level (q/q′) is the Fermi level at which those charges tie. Levels are counted from the same method's conduction edge in the perfect cell, with its atoms at rest, so a negative one is in the gap and a positive one in the band. That edge is at Γ, from a 2×2×2 mesh. Electrons that spread over more than a quarter of the atoms are the band's, and give no value. Atoms' shares and charges, lengths and harmonic wavenumbers are r²SCAN's. A free energy adds the ideal gas and three modes for each atom that comes or goes, and no other change in the film's vibrations or edges. To see whether the glass itself had relaxed, each full shell's form was undone, with any missing O put back in the best of up to 25 holes. A form one hop away wasn't, and may include such a gain. It's the end of one of the lowest few hops, and others may end lower. In, Ga and Zn count as bonded to O within 2.65, 2.35 and 2.5 Å, and to H within 2.45, 2.2 and 2.25. A bond to O is broken or made if it passes that by 0.15 Å on both sides. Coordinates are in Å from the O, the vacant site, the H or the middle of two H.", "film's_making": "The film is modelled by 8 cubic, periodic and stoichiometric cells of 168 atoms, with no surface and no hydrogen of their own. A learned potential cooled each from a melt, at 270 K/ps from 1,900 to 700 K, at no pressure. r²SCAN relaxed the cells to zero pressure, though a cube keeps a shear stress of about 1 GPa, and aged them: it put a vacancy (neutral, and +2) or a proton at each O, or a hydride beside each metal atom, relaxed, undid that and relaxed again, and kept any form that was over 0.04 eV lower with no O–O or metal–metal bond. A wider search can still find lower ones. A sputtered or ALD film isn't made so, and its structure may differ.", "known_errors": "At 34 sites r²SCAN's search was repeated with twice the effort and another seed. Of their 60 forms, 49 kept their energy within 0.05 eV. Seven came out lower, by up to 0.4 eV (about 30% of r²SCAN's gap), and four higher, by up to 0.75. Forms in five compositions were relaxed again in cells eight times as large, in r²SCAN at the lower cutoff and with no new search. Some bare vacancies then gave their electrons to the band, and fell by 0.4 to 1.5 eV (30% of r²SCAN's gap or more), so the small cell can hold forms that a film wouldn't. They were all three neutral ones whose filled level lay within 0.3 eV of the conduction edge, three of 13 from there to 0.7, and seven of nine at +1 within 0.6, but none of 13 deeper forms. With electrons kept at the defect, 39 levels moved by 0.05 eV (root mean square; 4% of that gap), and 81 formation energies by 0.06, but 20 others, in which more than five atoms move over 0.5 Å, by 0.18 (15%). At the same structures, 16 r²SCAN levels differed in VASP by 0.04 eV, and 40 formation energies by 0.07 (root mean squares; 3 and 5% of the gap). From each method's conduction edge, 29 levels lay on average 0.57 eV higher in r²SCAN than in the RPA with G₀W₀'s edge, and 0.40 higher in HSE06 (19 and 14% of G₀W₀'s gap). DD-PBE0's and HISS's differed from the RPA's by 2 and 5% of it (root mean squares), though their gaps are 17% wider. Where the ionised vacancy barely stays at its site, how far it settles depends on the search. ", "lab_check": "We found no measured thermodynamic level or formation energy of this defect in an amorphous film, so those and their trends with composition are unchecked. In crystalline ZnO, each method makes the vacancy deep, with no stable +1 charge, as is observed. Its filled level's depth there was 32% (1.0 eV) less than its absorption peak's energy in HSE06, which misses our bar of 0.8 eV, and 9 to 11% less in DD-PBE0 and HISS. With no bar set, 53 neutral vacancies' filled levels in amorphous InGaZnO₄ were compared with the mean optical depths of states in two sorts of transistor, which were put down to vacancies only by comparison with DFT. On average HSE06's were 17 and 31% too shallow, DD-PBE0's 36 and 13% too deep, and HISS's within 15%. HSE06's gap of amorphous InGaZnO₄ is 21% under measured ones, and DD-PBE0's and HISS's are 8 to 9% over.", "cell": {"atoms": "In24 Ga24 Zn24 O96", "side_Å": 12.87, "film's_density_g/cm³": 5.75}, "site": "cell 4, site 79 (InGaZn2), an O that was chosen at random, apart from its cell's others", "that_O_in_the_perfect_film": {"its_metals_(and_how_many_O_each_has)": "Ga at 1.84 Å (4 O), Zn at 2.05 Å (4 O), In at 2.14 Å (6 O), Zn at 2.18 Å (4 O)", "Bader_charge_e": -1.32, "electron's_potential_energy_over_the_mean_at_O_eV": -0.22, "atoms_within_3.5_Å_xyz": "O 0.00 0.00 0.00; Ga 0.89 -1.14 1.14; Zn -1.47 -0.83 -1.17; In 0.77 1.17 -1.62; Zn -1.62 1.38 0.47; O -0.87 2.48 -0.97; O 1.45 0.02 2.46; O -1.02 0.34 -2.68; O -0.49 -2.27 1.71; O -3.03 0.15 -0.22; O 1.96 -2.39 0.23; O 1.60 -0.57 -2.75; O -1.45 1.80 2.35; O -1.68 -2.68 -0.99"}, "cell's_gap_eV": {"r²SCAN": 1.23, "HSE06": 2.37, "DD-PBE0": 3.34, "HISS": 3.25, "HSE06, relaxed": 2.43}, "calculated_static_permittivity_in_the_correction": 12.3, "charges": [{"charge": "+2", "starting_structures": "28, of which 3 went to another place or bonding", "film's_change": {"furthest_move": "Zn by 1.06 Å", "move_over_0.5_Å": "2 Zn, 1 O and 1 Ga", "bonds_broken": "2 Zn–O", "bonds_made": "2 Zn–O"}, "atoms_within_3.5_Å_xyz": "O -0.40 2.04 -0.36; In 0.85 1.16 -1.69; Ga 1.05 -1.54 1.55; Zn -1.90 1.42 0.56; Zn -1.77 -0.88 -1.46; O 1.36 -0.06 2.48; O -0.94 0.32 -2.67; O -0.58 -2.30 1.66; O 1.53 -0.66 -2.57; O -3.05 0.20 -0.32; O 1.99 -2.45 0.32; O -1.65 -2.67 -0.94; O -1.51 1.77 2.40", "formation_energy_eV": {"r²SCAN": 4.88, "HSE06": 5.16, "DD-PBE0": 6.02, "HISS": 6.18, "HSE06, relaxed": 5.2}, "of_which_the_images'_correction_in_r²SCAN_eV": 0.38, "a_lower_form_one_hop_away": {"hop": "the vacancy moves", "barrier_in_r²SCAN_eV": 0.39, "formation_energy_eV": {"r²SCAN": 3.18, "HSE06": 3.37, "DD-PBE0": 4.24, "HISS": 4.36, "HSE06, relaxed": 3.41}}}, {"charge": "+1", "starting_structures": "4, of which 1 gave electrons to the conduction band", "trapped_electrons": {"of_the_highest_filled_level": "Ga with 3 O has 28% (and gains 0.46 e), In with 5 O has 12% (and gains 0.23 e)", "closest_of_those_metals": "Ga–In at 3.45 Å, against 3.60 in the perfect film"}, "film's_change": {"furthest_move": "Zn by 0.33 Å"}, "trapped_electrons'_Kohn–Sham_level_eV": {"r²SCAN": -1.05, "HSE06": -1.66, "DD-PBE0": -2.55, "HISS": -2.27, "HSE06, relaxed": -1.61}, "formation_energy_eV": {"r²SCAN": 4.78, "HSE06": 4.9, "DD-PBE0": 5.39, "HISS": 5.73, "HSE06, relaxed": 4.92}, "of_which_the_images'_correction_in_r²SCAN_eV": 0.13}, {"charge": "0", "starting_structures": "35", "trapped_electrons": {"of_the_highest_filled_level": "Ga with 3 O has 23% (and gains 0.75 e), In with 5 O has 12% (and gains 0.41 e)", "closest_of_those_metals": "Ga–In at 2.92 Å, against 3.60 in the perfect film"}, "film's_change": {"furthest_move": "Ga by 0.41 Å"}, "atoms_within_3.5_Å_xyz": "Ga 0.90 -0.88 0.82; In 0.83 1.00 -1.41; Zn -1.58 -0.83 -1.21; Zn -1.89 1.60 0.50; O -0.52 -2.02 1.52; O -0.85 2.41 -0.90; O 1.42 0.09 2.38; O -0.95 0.29 -2.61; O -3.02 0.21 -0.24; O 1.95 -2.38 0.17; O -1.69 -2.67 -0.99; O -1.51 1.84 2.35; O 1.68 -0.58 -2.84", "trapped_electrons'_Kohn–Sham_level_eV": {"r²SCAN": -1.05, "HSE06": -1.71, "DD-PBE0": -2.59, "HISS": -2.29, "HSE06, relaxed": -1.74}, "formation_energy_eV": {"r²SCAN": 4.15, "HSE06": 3.97, "DD-PBE0": 4.05, "HISS": 4.45, "HSE06, relaxed": 3.96}, "a_lower_form_one_hop_away": {"hop": "the vacancy moves", "barrier_in_r²SCAN_eV": 1.47, "formation_energy_eV": {"r²SCAN": 3.62, "HSE06": 3.34, "DD-PBE0": 3.4, "HISS": 3.73, "HSE06, relaxed": 3.33}}}], "level_(+2/0)_from_the_conduction_edge_eV": {"r²SCAN": -0.36, "HSE06": -0.59, "DD-PBE0": -0.98, "HISS": -0.86, "HSE06, relaxed": -0.62}, "that_level_with_the_lower_forms_one_hop_away_eV": {"r²SCAN": 0.22, "HSE06": -0.02, "DD-PBE0": -0.42, "HISS": -0.31, "HSE06, relaxed": -0.04}, "stable_charge_at_the_conduction_edge,_before_any_hop": {"r²SCAN": "0", "HSE06": "0", "DD-PBE0": "0", "HISS": "0", "HSE06, relaxed": "0"}, "those_methods_agree_on_it": true, "levels_with_every_charge_at_the_chosen_site_eV": {"(+2/+1)": {"r²SCAN": -0.09, "HSE06": -0.26, "DD-PBE0": -0.63, "HISS": -0.45, "HSE06, relaxed": -0.28}, "(+1/0)": {"r²SCAN": -0.63, "HSE06": -0.92, "DD-PBE0": -1.34, "HISS": -1.28, "HSE06, relaxed": -0.95}}, "correlation_energy_U_there,_the_second_electron's_level_less_the_first's_eV": {"r²SCAN": -0.54, "HSE06": -0.66, "DD-PBE0": -0.71, "HISS": -0.84, "HSE06, relaxed": -0.67}, "notes": ["In r²SCAN, the other charge is the stable one after that hop."], "note_on_the_runs": "A run of rough relaxations has up to four, with the time of all and the steps of the longest.", "run_times": ["rough r²SCAN relaxations of a search, in our DFT code, 35 runs (167 to 168 atoms): 51 to 856 s each on 8 vCPUs (AMD EPYC, Intel Xeon).", "relaxations with a learned potential, and not DFT, 2 runs (167 atoms): 5 to 6 s each on one shared H100.", "r²SCAN relaxation and single point, in our DFT code, 3 runs (167 atoms): 178 to 434 s each on 8 vCPUs (AMD EPYC).", "single points in HSE06, DD-PBE0, HISS, with the search for lower states, in our DFT code, 4 runs (167 to 168 atoms): 38 to 85 s each on one H200.", "HSE06 relaxation and single point, in our DFT code, 4 runs (167 to 168 atoms): 20 to 45 s each on one H200.", "rough r²SCAN relaxations of a search, in our DFT code (167 atoms): 530 s on 4 vCPUs (Intel Xeon).", "the molecule O₂ in each method, in our DFT code (2 atoms): 69 s on one H200.", "r²SCAN force constants by finite differences, in our DFT code (168 atoms): 219 s on 8 vCPUs (AMD EPYC).", "r²SCAN relaxation and single point, in our DFT code (168 atoms): 19 s on one H200.", "single points in r²SCAN, HSE06, DD-PBE0, HISS, with the search for lower states, in our DFT code (168 atoms): 122 s on one H200.", "single points in HSE06, with the search for lower states, in our DFT code (168 atoms): 40 s on one H200."]}